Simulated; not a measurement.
{"conductor": "Pd2Al3 (D513)", "space_group": "P-3m1 (164)", "shape": "a free-standing (10-10) film with both faces ending in Al", "atoms_in_the_bare_cut's_repeat": "Al16Pd10", "nominal_thickness_nm_at_r²SCAN's_lattice": 1.9, "series": ["The (10-10) films of Pd2Al3 (D513) with both faces ending in Al", "Conductors' bare films of about 1.8 nm in thickness"], "about": "The ballistic conductance counts the channels that are open along the current, with the atoms at rest. It's the most that this perfect periodic structure could pass, with ideal contacts, and isn't a resistivity: a real line conducts far less once it's longer than a mean free path, and roughness can scatter its surface's states most.", "method": "Plane-wave PAW DFT in VASP, in r²SCAN, PBEsol, RPBE and PBEsol+SOC, at 450 eV, with the datasets Al and Pd, about 15 Å of vacuum and no dipole correction. The structure is r²SCAN's, and in PBEsol and RPBE it's scaled evenly to that method's own bulk volume, without being relaxed again. PBEsol+SOC adds spin–orbit coupling to PBEsol's converged potential, without further self-consistency. The self-consistent run, which gives the work function, has a Gaussian smearing of 0.06 eV, and k-points that span 60 Å or more. In its fixed potential we took the bands and their slopes at 99 k-points in r²SCAN. Our own script then continued each level linearly across its cell of that mesh, found the chemical potential at 300 K, and averaged the number of open channels over the electrons' energies. The bulk's values are calculated likewise, along the same direction. The nominal thickness is that of a layer that holds the conductor's atoms at the bulk's mean volume for an atom. The excess energy is at 0 K, over as much of the bulk crystal as its atoms make, with the rest as Al metal. That is a lower bound, as the conductor may form a richer compound before it can stand beside that element. 1 fΩ m² is 10⁻¹⁵ Ω m², and one quantum is 77.5 µS.", "structure_found_by": "It's a flat cut through the crystal. It keeps r²SCAN's bulk lattice along its plane, in the shortest repeat. PBEsol relaxed all its atoms, both as cut and from a shaken start with no symmetry. The shaken one ended no lower, to within 8 meV, so r²SCAN then relaxed the other. Longer repeats and other packings weren't searched, so it needn't be the lowest form, and a real film might reconstruct or break up. r²SCAN's relaxation has 0.1 eV of smearing, and k-points that span 40 Å or more. With those it also tried a start with parallel moments and one with mixed signs. No moment of 0.1 μB stayed that lowers the cell by 3 meV, so the final runs start with no spin.", "tests": "Our sums gave free electrons' exact conductance within 1% in one, two and three dimensions, but they can miscount at a node or a small gap, usually upwards, unless the mesh there is very fine. Several metals' bulk conductances are within about 1% of those that a second code, our DFT code, gave by another method, and CoSi's and CuAl2's within 3%. A finer mesh moved most tested bulks' by at most about 1%. In seven films, of Cu, Ru, Mo, NiAl, MoP, CoSi and NbAs, a cutoff of 600 eV, 5 Å more vacuum, denser k-points or a finer mesh for the bands moved r²SCAN's conductance by at most 1.1%, its excess energy by 0.4% and its work function by 0.03 eV (0.7%). ", "lab_check": "The conductance hasn't been checked against measurements. The work functions missed our check, on 24 clean faces of ten elements, in films of 1.5 nm or more, against Derry, Kern and Worth's recommended values (as arXiv:1902.07811 quotes them). On average r²SCAN's were 0.28 eV (5.9%) off, PBEsol's 0.20 eV (4.2%) and RPBE's 0.41 eV (8.7%), mostly too low, where our mark was 5%. Their changes between faces were 38 to 43% off, against a mark of 35%, though about 89% had the right sign.", "results": {"r²SCAN": {"ballistic_conductance_along": {"[1-210]": {"in_quanta_of_2e2_over_h_per_nm_of_width": 11.3, "per_area_of_the_cross_section_per_fOhm_m2": 0.462, "the_bulk's_per_fOhm_m2": 0.538, "over_the_bulk's": 0.858, "quanta_with_the_chemical_potential_shifted_by_eV": {"-0.2": 11.4, "-0.1": 11.2, "+0.1": 11.0, "+0.2": 12.7}, "conductivity_over_the_bulk's_if_all_states_had_one_lifetime": 0.743}, "[0001]": {"in_quanta_of_2e2_over_h_per_nm_of_width": 8.2, "per_area_of_the_cross_section_per_fOhm_m2": 0.334, "the_bulk's_per_fOhm_m2": 0.435, "over_the_bulk's": 0.769, "quanta_with_the_chemical_potential_shifted_by_eV": {"-0.2": 8.38, "-0.1": 8.0, "+0.1": 8.06, "+0.2": 8.47}, "conductivity_over_the_bulk's_if_all_states_had_one_lifetime": 0.692}}, "density_of_states_at_the_chemical_potential_per_eV_and_atom_of_the_conductor": 0.218, "the_bulk's_density_of_states": 0.22, "work_function_eV": 4.04, "excess_energy_eV_per_atom": 0.152, "excess_energy_per_nominal_surface_J_m2": 1.45}, "PBEsol": {"lengths_scaled_by": 0.9976, "ballistic_conductance_along": {"[1-210]": {"in_quanta_of_2e2_over_h_per_nm_of_width": 11.5, "per_area_of_the_cross_section_per_fOhm_m2": 0.47, "the_bulk's_per_fOhm_m2": 0.558, "over_the_bulk's": 0.843, "quanta_with_the_chemical_potential_shifted_by_eV": {"-0.2": 11.9, "-0.1": 11.7, "+0.1": 11.3, "+0.2": 13.3}, "conductivity_over_the_bulk's_if_all_states_had_one_lifetime": 0.726}, "[0001]": {"in_quanta_of_2e2_over_h_per_nm_of_width": 8.56, "per_area_of_the_cross_section_per_fOhm_m2": 0.35, "the_bulk's_per_fOhm_m2": 0.46, "over_the_bulk's": 0.76, "quanta_with_the_chemical_potential_shifted_by_eV": {"-0.2": 9.03, "-0.1": 8.51, "+0.1": 8.32, "+0.2": 8.98}, "conductivity_over_the_bulk's_if_all_states_had_one_lifetime": 0.688}}, "density_of_states_at_the_chemical_potential_per_eV_and_atom_of_the_conductor": 0.233, "the_bulk's_density_of_states": 0.239, "work_function_eV": 4.02, "excess_energy_eV_per_atom": 0.155, "excess_energy_per_nominal_surface_J_m2": 1.49}, "RPBE": {"lengths_scaled_by": 1.014, "ballistic_conductance_along": {"[1-210]": {"in_quanta_of_2e2_over_h_per_nm_of_width": 11.2, "per_area_of_the_cross_section_per_fOhm_m2": 0.451, "the_bulk's_per_fOhm_m2": 0.546, "over_the_bulk's": 0.827, "quanta_with_the_chemical_potential_shifted_by_eV": {"-0.2": 12.0, "-0.1": 11.7, "+0.1": 11.7, "+0.2": 13.8}, "conductivity_over_the_bulk's_if_all_states_had_one_lifetime": 0.721}, "[0001]": {"in_quanta_of_2e2_over_h_per_nm_of_width": 8.64, "per_area_of_the_cross_section_per_fOhm_m2": 0.347, "the_bulk's_per_fOhm_m2": 0.456, "over_the_bulk's": 0.762, "quanta_with_the_chemical_potential_shifted_by_eV": {"-0.2": 9.18, "-0.1": 8.65, "+0.1": 8.59, "+0.2": 9.08}, "conductivity_over_the_bulk's_if_all_states_had_one_lifetime": 0.694}}, "density_of_states_at_the_chemical_potential_per_eV_and_atom_of_the_conductor": 0.244, "the_bulk's_density_of_states": 0.251, "work_function_eV": 3.93, "excess_energy_eV_per_atom": 0.13, "excess_energy_per_nominal_surface_J_m2": 1.21}, "PBEsol+SOC": {"lengths_scaled_by": 0.9976, "ballistic_conductance_along": {"[1-210]": {"in_quanta_of_2e2_over_h_per_nm_of_width": 11.4, "per_area_of_the_cross_section_per_fOhm_m2": 0.467, "the_bulk's_per_fOhm_m2": 0.555, "over_the_bulk's": 0.842, "quanta_with_the_chemical_potential_shifted_by_eV": {"-0.2": 11.8, "-0.1": 11.7, "+0.1": 11.2, "+0.2": 13.2}, "conductivity_over_the_bulk's_if_all_states_had_one_lifetime": 0.721}, "[0001]": {"in_quanta_of_2e2_over_h_per_nm_of_width": 8.44, "per_area_of_the_cross_section_per_fOhm_m2": 0.345, "the_bulk's_per_fOhm_m2": 0.449, "over_the_bulk's": 0.768, "quanta_with_the_chemical_potential_shifted_by_eV": {"-0.2": 8.94, "-0.1": 8.44, "+0.1": 8.21, "+0.2": 8.84}, "conductivity_over_the_bulk's_if_all_states_had_one_lifetime": 0.699}}, "density_of_states_at_the_chemical_potential_per_eV_and_atom_of_the_conductor": 0.235, "the_bulk's_density_of_states": 0.239}}, "agreement_on_the_conductance_per_area": {"[1-210]": {"range_across_methods_as_percent_of_their_mean": 4, "it_is": "below the bulk's in every method"}, "[0001]": {"range_across_methods_as_percent_of_their_mean": 4, "it_is": "below the bulk's in every method"}}, "inside_the_film": {"about": "In r²SCAN. The shares of the conductance along [1-210] weigh each state by its projections on the atoms' spheres, which favour d orbitals.", "layers": 16, "spacings_of_the_top_layers_in_the_bulk_and_here_A": [[1.218, 1.173], [1.218, 1.214], [1.218, 1.164]], "percent_of_the_conductance_by_layer_from_the_top": [["Al", 1.7], ["AlPd", 7.7], ["AlPd", 8.8], ["Al", 1.2], ["AlPd", 10.0], ["AlPd", 10.1], ["Al", 1.4], ["AlPd", 9.1], ["AlPd", 9.1], ["Al", 1.4], ["AlPd", 10.1], ["AlPd", 10.0], ["Al", 1.2], ["AlPd", 8.8], ["AlPd", 7.7], ["Al", 1.7]]}, "structure_in_r²SCAN": {"repeat_A": [[4.2184, 0.0, 0.0], [0.0, 5.1589, 0.0]], "currents'_directions": {"[1-210]": [1.0, 0.0, 0.0], "[0001]": [0.0, 1.0, 0.0]}, "atoms_A": [["Al", 2.109, 0.332, 7.608], ["Pd", 0.0, 0.729, 8.691], ["Al", 0.0, 3.252, 8.87], ["Pd", 2.109, 4.304, 9.956], ["Al", 2.109, 1.793, 10.034], ["Al", 0.0, -0.007, 11.159], ["Pd", 2.109, 0.799, 12.413], ["Al", 2.109, 3.325, 12.408], ["Pd", 0.0, 4.339, 13.602], ["Al", 0.0, 1.821, 13.615], ["Al", 2.109, -0.02, 14.838], ["Pd", 0.0, 0.811, 16.033], ["Al", 0.0, 3.332, 16.054], ["Pd", 2.109, 4.348, 17.267], ["Al", 2.109, 1.827, 17.246], ["Al", 0.0, 0.02, 18.462], ["Pd", 2.109, 0.82, 19.698], ["Al", 2.109, 3.338, 19.685], ["Pd", 0.0, 4.36, 20.887], ["Al", 0.0, 1.834, 20.892], ["Al", 2.109, 0.007, 22.141], ["Pd", 0.0, 0.855, 23.344], ["Al", 0.0, 3.365, 23.266], ["Pd", 2.109, 4.429, 24.609], ["Al", 2.109, 1.907, 24.43], ["Al", 0.0, -0.332, 25.692]]}, "run_times": ["r²SCAN relaxation of a bulk crystal, in VASP, 4 runs (1 to 5 atoms): 12 to 93 s each on 16 vCPUs (AMD EPYC, Intel Xeon).", "r²SCAN bands of a bulk crystal, in VASP (5 atoms): 320 s on 32 vCPUs (AMD EPYC).", "PBEsol relaxation of a bulk crystal, in VASP, 4 runs (1 to 5 atoms): 6 to 89 s each on 16 vCPUs (AMD EPYC).", "PBEsol bands of a bulk crystal, in VASP (5 atoms): 315 s on 32 vCPUs (Intel Xeon).", "RPBE relaxation of a bulk crystal, in VASP, 4 runs (1 to 5 atoms): 6 to 83 s each on 16 vCPUs (AMD EPYC).", "RPBE bands of a bulk crystal, in VASP (5 atoms): 164 s on 32 vCPUs (AMD EPYC).", "PBEsol bands with spin–orbit coupling of a bulk crystal, in VASP (5 atoms): 662 s on 32 vCPUs (AMD EPYC).", "PBEsol relaxation of a film, in VASP, 2 runs (26 atoms): 453 to 768 s each on 32 vCPUs (AMD EPYC, Intel Xeon).", "r²SCAN relaxation of a film, in VASP (26 atoms): 871 s on 32 vCPUs (AMD EPYC).", "r²SCAN single point of a film, in VASP, 2 runs (26 atoms): 927 to 1,033 s each on 32 vCPUs (Intel Xeon).", "r²SCAN bands of a film, in VASP (26 atoms): 1,965 s on 32 vCPUs (AMD EPYC).", "r²SCAN single point of a bulk crystal, in VASP, 2 runs (1 to 5 atoms): 20 to 521 s each on 16 vCPUs (AMD EPYC).", "PBEsol bands of a film, in VASP (26 atoms): 1,270 s on 32 vCPUs (AMD EPYC).", "PBEsol single point of a bulk crystal, in VASP, 2 runs (1 to 5 atoms): 5 to 360 s each on 16 vCPUs (AMD EPYC).", "RPBE bands of a film, in VASP (26 atoms): 862 s on 32 vCPUs (AMD EPYC).", "RPBE single point of a bulk crystal, in VASP, 2 runs (1 to 5 atoms): 37 to 246 s each on 16 vCPUs (AMD EPYC).", "PBEsol bands with spin–orbit coupling of a film, in VASP (26 atoms): 3,164 s on 32 vCPUs (Intel Xeon)."]}